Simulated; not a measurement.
{"formula": "RuSbTe", "space_group": "P2_1/c", "property": "dielectric response", "method": {"name": "r²SCAN perturbation theory, at 0 K", "program": "dft", "known_error": "In our tests against measurements, in r²SCAN, electronic permittivities over 5, in transition metals' compounds, were typically 16% too high (12 crystals), and static ones from 20 to 40 were 16% off (20, mostly measured at room temperature)."}, "notes": ["In our tests on crystals that have gaps under 1.5 eV and no Pb or Bi, the electronic permittivity was up to 40% off.", "The indices and the reflectance, at normal incidence, hold well below the gap and above the vibrations, and the polarisability is by Clausius and Mossotti's relation. A single permittivity is a mean over directions, and the single index and the reflectance follow from the mean electronic permittivity. The principal indices are listed lowest first, and the birefringence is their spread.", "Tensors have x along a and y in the plane of a and b, and a Born tensor is that of the atom at its site's listed position, with a row for each direction of the field.", "The listed frequencies are harmonic, at Γ and transverse, with each degenerate set given once. Stability away from Γ wasn't calculated.", "The values leave out spin–orbit coupling."], "caution": "Some of these results are doubtful; see the notes after them.", "values": {"static_permittivity": 30.2, "electronic_permittivity": 20.1, "ionic_permittivity": 10.1, "refractive_index": 4.49, "principal_refractive_indices": [4.368, 4.507, 4.588], "birefringence": 0.22, "reflectance_below_the_gap": 0.404, "electronic_polarisability_Å3_per_formula_unit": 13.8, "static_permittivity_tensor": [[30.0, 0, -0.5], [0, 30.7, 0], [-0.5, 0, 30.1]], "electronic_permittivity_tensor": [[20.1, 0, -0.5], [0, 21.0, 0], [-0.5, 0, 19.3]], "born_charges_e": [{"site": "Ru", "mean": -6.34, "tensor": [[-6.42, 0.37, -0.21], [0.33, -5.97, -0.32], [-0.03, -0.16, -6.63]]}, {"site": "Sb", "mean": 3.54, "tensor": [[3.48, 0.23, 0.44], [0.49, 3.36, -0.34], [-0.29, -0.07, 3.78]]}, {"site": "Te", "mean": 2.8, "tensor": [[2.95, 0.1, -0.22], [0.27, 2.61, -0.18], [0.31, -0.28, 2.85]]}], "infrared_active_frequencies_cm-1": [110, 115, 143, 150, 155, 168, 169, 178, 182, 195, 201, 201, 212, 243, 253], "permittivity_that_each_adds": [0.16, 0.64, 0.78, 0.0, 0.47, 0.29, 0.07, 0.61, 0.02, 0.05, 1.21, 0.21, 3.17, 1.6, 0.83], "other_optical_frequencies_cm-1": [83, 84, 112, 114, 130, 138, 152, 153, 160, 179, 188, 200, 203, 216, 219, 220, 239, 240], "highest_polar_longitudinal_frequency_cm-1": 274}, "structure": {"cell": {"a": 6.648, "b": 6.565, "c": 6.712, "beta": 113.97}, "sites": [["Ru", "4e", 0.2233, 0.0003, 0.2062], ["Sb", "4e", 0.3591, 0.1396, 0.618], ["Te", "4e", 0.1538, 0.635, 0.3201]], "relaxed_in": "r²SCAN", "starting_structure": "a calculated one from the Materials Project"}, "ground_state": {"method": "r²SCAN", "program": "dft", "energy_above_hull_meV_per_atom": 18, "magnetic_order": "none"}, "notes_on_the_results": {"notes": ["The k-mesh may be coarse for the vibrations. It wasn't refined further, since a small error in their forces would change the static permittivity by under 4%.", "The least direct gap is only 0.86 eV in r²SCAN, whose gaps are usually too narrow, so the electronic permittivity and the figures that follow from it may be too large. In our tests r²SCAN's ε∞ was 7% above measurement in GaAs, but 29% in Cu₂O, whose band edge has d states.", "Of the 10.1 that the ions add to the mean permittivity, 3.17 comes from the vibration at 212 cm⁻¹ (kinetic energy 71% Ru, 17% Sb and 12% Te), 1.60 from that at 243 cm⁻¹ (52% Ru and 46% Te) and 1.21 from that at 201 cm⁻¹ (72% Ru and 20% Te). The lowest vibration that adds 0.1 or more is at 110 cm⁻¹ (43% Te, 40% Sb and 18% Ru), and adds 0.16. The polar vibrations' mean frequency, weighted by what each adds and taken over inverse squares, is 184 cm⁻¹.", "The lowest optical vibration's kinetic energy is 45% Te and 45% Sb, and the highest one's 62% Ru and 36% Te.", "The structure's symmetry forbids piezoelectricity.", "The remaining notes are on the crystal's structure and ground state.", "The crystal lies 18 meV per atom above another structure of this formula, one from our own calculations in space group P2_1/c too but with its atoms arranged differently.", "Without spin–orbit coupling, a narrow gap in r²SCAN of a compound of Sb, Te, Hg or Tl can be too wide as well as too narrow."]}, "run_times": {"this_property": ["r²SCAN DFPT Γ-point phonons, permittivity and Born charges with their ground state (12 atoms, 96 k-points, further k-points of its own for the field's response): 2.8 min on 16 vCPUs (AMD EPYC)."]}}